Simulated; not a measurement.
{"formula": "CuAlBr4", "space_group": "P-42c", "property": "point defect", "of": {"defect": "interstitial H"}, "method": {"name": "r²SCAN+rVV10 supercell at one k-point, searched from several starting structures in PBEsol, corrected for its size, and set against HSE06's band edges", "program": "VASP 6.6.1, with our DFT code for the band edges and the permittivity, and pydefect 0.10.1 for the correction", "known_error": "Hydrogen's levels were 0.07 eV from measured ones on average in eight semiconductors, though in wide gaps it came out deep where a shallow state is also seen; formation energies were 0.5 eV off for Schottky and Frenkel pairs, nearly all in halides, and a like calculation of neutral oxygen vacancies was 0.8 eV off."}, "notes": ["Charges from +1 to −1 were calculated, in a supercell of 48 atoms whose images lie 11.2 Å apart. There, at one mean-value k-point, away from Γ, VASP relaxed eleven defect structures with PBEsol, and then, with r²SCAN+rVV10, the best at each charge that the defect held. A relaxation stops, often at its first step in the second functional, once it is predicted to gain under 4 meV more in the first or 8 meV in the second, and that gain is counted. One that runs out of steps may have up to 50 meV left. The size correction (after Kumagai and Oba) uses a static permittivity of 4.6 to 5.6 by axis.", "The remaining notes are on the crystal's structure and ground state.", "r²SCAN+rVV10 puts Cu's and Ag's filled d levels too high, so such a compound's gap is typically 1 to 2 eV too narrow, and can close."], "caution": "Some of these results are doubtful; see the notes after them.", "structure": {"cell": {"a": 5.617, "c": 10.573}, "sites": [["Cu", "2e", 0, 0, 0], ["Al", "2b", 0.5, 0, 0.25], ["Br", "8n", 0.2479, 0.265, 0.6267]], "relaxed_in": "r²SCAN+rVV10", "starting_structure": "a measured one from the Crystallography Open Database"}, "values": {"host_band_gap_eV": 3.99, "stable_charges": [1, 0, -1], "transition_levels": [{"charges": "+1/0", "above_valence_band_eV": 1.04, "below_conduction_band_eV": 2.95}, {"charges": "0/-1", "above_valence_band_eV": 1.89, "below_conduction_band_eV": 2.1}], "formation_energy_with_fermi_level_at_valence_band_top_eV": {"+1": 0.96, "0": 2.0, "-1": 3.89}, "formation_energy_with_fermi_level_in_mid_gap_eV": 1.9, "growth_for_these_energies": {"favours_the_defect": "most", "chemical_potentials_from_elements_at_0_K_eV": {"H": -0.71}, "in_equilibrium_with": ["H₂ gas at 1000 K and 1 bar"]}, "unpaired_electrons": {"+1": 0, "0": 1, "-1": 0}, "capture_of_a_carrier": {"charge_before": 0, "captures": "electron", "zero_phonon_line_eV": 2.1, "relaxation_energy_eV": 0.65, "mean_phonon_energy_meV": 81, "huang_rhys_factor": null, "classical_barrier_to_nonradiative_capture_eV": 0.81, "emission_peak_if_radiative_eV": 1.45, "emission_width_at_300_K_eV": 0.56}}, "ground_state": {"method": "r²SCAN+rVV10", "program": "our DFT code", "energy_above_hull_meV_per_atom": 0, "magnetic_order": "none"}, "notes_on_the_results": {"notes": ["Aligned by the mean electrostatic potential, HSE06's valence-band top lies 1.06 eV below r²SCAN+rVV10's, and its conduction-band bottom 0.22 eV above r²SCAN+rVV10's, whose gap is 2.70 eV with the supercell's settings. Unless it is said below, a deep level stays put while those edges move, so its depth changes by that edge's shift.", "At a charge of +1, it has 2 Br at 1.68 to 1.75 Å. At a charge of 0, with one unpaired electron and 45% of the atoms' spin on one Cu, it has 1 Cu at 1.57 Å and 1 Al at 1.82 Å. At a charge of −1, it has 1 Cu at 1.56 Å and 1 Al at 1.66 Å, and one Cu atom has moved 1.2 Å towards it.", "At a charge of 0 the defect can capture an electron from the conduction-band bottom, which frees 2.10 eV. The atoms then move, by 8.4 amu^½ Å in mass-weighted distance, and give 0.65 eV to phonons, so the emission peaks at 1.45 eV. Of that relaxation, 0.14 eV is the correction for the cell's size, mostly for the ions' polarisation beyond it. The motion and its forces are only those within the cell. By the forces that set off that motion, the phonons' mean energy is 81 meV, and so the Huang–Rhys factor is 8.0. That makes the band 0.54 eV wide at half its height in the cold, and 0.56 eV at 300 K. The two states' parabolas cross 0.81 eV up, which is the classical barrier to capture without light. Any error in HSE06's gap passes into these energies. Stiff modes rule the phonons' mean energy, and far softer ones the atoms' motion, so that Huang–Rhys factor can't be trusted. In our tests in GaN, this method's emission peaks were 0.15 to 0.9 eV too low.", "H₂ is taken as no richer than at 1000 K and 1 bar, and all else is at 0 K. Steam and hydrogen's other gaseous compounds are counted only as solids at 0 K, so in a crystal that hydrogen reduces easily the true formation energy is higher. With the Fermi level less than 0.09 eV below the conduction-band bottom its energy is below zero, so it would form until it had pushed the Fermi level back.", "The level (+1/0) lies inside r²SCAN's own valence band, and would leave the gap if it moved with that edge to HSE06's. Only its likeliest places were calculated, so a lower one may have been missed. Only the nearest neighbours are listed, so longer bonds may be left out. HSE06 often makes so wide a gap too narrow, by a few tenths of an eV or, in the widest, by over 2 eV, so levels may lie further from one edge or both than is given, and one just inside the true gap may be missed. The edges' error also passes into the formation energies of charged states, and of those with a shallow or localised carrier."]}, "run_times": {"this_property": ["Our DFT code, r²SCAN single point, 2 runs (12 atoms): 8 s (36 k-points) and 15 s (128 k-points) on 4 vCPUs (AMD EPYC).", "Our DFT code, r²SCAN single point with band energies, 3 runs (12 atoms): from 6 s (36 k-points, bands at 6 k-points) to 17 s (36 k-points, bands at 43 k-points) on 4 vCPUs (AMD EPYC), summing to 37 s.", "Our DFT code, HSE06 single point with band energies (12 atoms, 32 k-points, bands at 1 k-point): 52 s on 16 vCPUs (AMD EPYC).", "Our DFT code, r²SCAN DFPT Γ-point phonons, permittivity and Born charges with their ground state (12 atoms, 75 k-points, further k-points of its own for the field's response): 38 s on 16 vCPUs (AMD EPYC).", "pydefect, finite-size charge corrections, 13 runs: 1 to 2 s each on 4 vCPUs (AMD EPYC), summing to 24 s.", "Its runs, timed or not, include those on the perfect crystal, and any on an element, but not those behind its hull of competing phases."]}}